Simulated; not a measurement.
{"film": "amorphous In–Ga–Zn oxide (In:Ga:Zn = 4:1:1)", "defect": "one added H", "method": "Plane-wave PAW DFT in VASP 6.6.1, with the potentials In_d, Ga_d_GW, Zn, O and H, at 450 eV, in a periodic amorphous cell of about 72 metal atoms, made self-consistent at the one k-point (¼, ¼, ¼). Each run begins with a rough one in PBEsol, which in a charged cell gives a BRMIX warning, as it starts from neutral atoms. Every run is a single point at a structure that r²SCAN relaxed in our DFT code, in a cell that a learned potential had quenched. A defect's structure is a minimum from a search about one site. It needn't be the lowest there, nor its charge the stable one. The cell has one defect for about 100 O, and a uniform background cancels any charge. Its O are matched to the perfect film's by the least movement, which also names any vacant site, and a distance from the defect is from the nearest of that site and its H. r²SCAN and LAK are meta-GGAs, and HSE06 is a screened hybrid. A quadrupole coupling, as NMR sees it, is C_Q = eQV_zz/h, where V_zz is the largest principal value in size of the electric field gradient at the nucleus, with the atoms at rest and no spin. η is that tensor's asymmetry, from 0 to 1, and near 1 the sign of C_Q means little. Q is 2.85783 for ²H, −25.58 for ¹⁷O, 772 for ¹¹⁵In, 107 for ⁷¹Ga and 122 for ⁶⁷Zn, in mb (Pyykkö, Mol. Phys. 116, 1328, 2018), the last good to 8%. The cores are frozen, so their polarisation is left out. The atoms described are any H, any hydroxyl's O, the nearest metal to any H on metal and, where electrons are trapped, the nearby metal or pair of metals whose spheres gain most s electrons in r²SCAN. Beside an H, those must also match the metals that hold the electrons in our DFT code. If that leaves no O or no metal, the most changed one is added, which is that within 4 Å whose 1s level the defect moves most, up or down. In, Ga and Zn count as bonded to O within 2.65, 2.35 and 2.5 Å, and to H within 2.45, 2.2 and 2.25, and H to O within 1.3.", "film's_making": "The film is modelled by 7 cubic, periodic and stoichiometric cells of 174 atoms, with no surface and no hydrogen of their own. A learned potential cooled each from a melt, at 10 K/ps from 1,900 to 700 K, at no pressure. 1 more of this film's cells was dropped for beginning to crystallise. r²SCAN relaxed the cells to zero pressure, though a cube keeps a shear stress of about 1 GPa, and aged them: it put a vacancy (neutral, and +2) or a proton at each O, or a hydride beside each metal atom, relaxed, undid that and relaxed again, and kept any form that was over 0.04 eV lower with no O–O or metal–metal bond. A wider search can still find lower ones. A sputtered or ALD film isn't made so, and its structure may differ.", "known_errors": "Against PySCF's r²SCAN with all electrons in 11 small molecules, the gradients at In, Ga and Zn were on average 10 to 12% too small with the usual potentials, and 2 to 4% with semicore ones, which free the next s and p shells. With either they were about 4% too small at O, and 3% too large at H. In four cells of amorphous InGaZnO₄, semicore potentials raised In's by 10%, Ga's by 9% and Zn's by 4%. No value here is corrected for that. In five defects' cells with the usual potentials, a cutoff of 600 eV or four k-points moved an element's in r²SCAN by under 1% on average. No larger cell was tried, and no second code has repeated a film.", "lab_check": "Against seven measured couplings of Zn, Ga and O in crystalline oxides and hydroxides, r²SCAN's median miss was 20%, which misses our bar of 15%, LAK's 20% and HSE06's 18%. r²SCAN's were 20 to 26% too small at three Ga, 43% at the one Zn, and up to 17% too large at three O. With semicore potentials, which we tried afterwards, its median miss was 18%. We found none at In or H, or in a film.", "series": "Quadrupole couplings: added H atoms in amorphous In–Ga–Zn oxide (In:Ga:Zn = 4:1:1)", "cell": {"name": "cell 5, site 103, from a later search", "atoms_with_no_defect": "In48 Ga12 Zn12 O102", "side_Å": 13.17, "film's_density_g/cm³": 6.37}, "charge": "+1", "hydrogen_is": "a hydroxyl", "atoms_within_4_Å_of_the_defect_or_described_below,_by_their_numbers_in_this_cell,_xyz_in_Å": "H 174: 0.00 0.00 0.00; O 107: -0.14 0.30 0.92; O 92: 0.94 -0.06 -1.73; Zn 65: 1.67 1.58 -0.98; In 6: 1.72 -0.24 1.94; In 8: -2.13 0.17 1.55; O 83: 1.39 -2.09 1.06; O 137: 2.33 1.47 0.87; O 155: 0.45 3.07 -0.46; O 102: -3.01 -0.99 -0.17; In 47: -0.57 0.26 -3.19; O 121: -1.99 1.51 -2.25; Zn 69: -1.53 2.93 -0.69; In 29: 1.70 -1.97 -2.19; O 103: -1.08 -1.74 -2.74; O 105: -2.89 1.79 0.44; O 146: -1.77 -1.65 2.49; In 26: -0.37 -3.05 1.75; O 141: -1.46 -3.56 0.09; O 131: 0.74 -0.26 3.83; In 22: -2.54 -2.63 -1.51; In 39: 1.55 3.33 1.48; In 45: -3.66 0.58 -1.42", "nuclei": [{"nucleus": "²H of atom 174", "is": "a hydroxyl's H", "neighbours_(and_how_many_O_each_metal_has)": "nearest O at 0.976 and 1.97 Å; its O has In at 2.09 Å (6 O), In at 2.19 Å (5 O)", "C_Q_MHz": {"r²SCAN": 0.261, "LAK": 0.26, "HSE06": 0.262}, "η": {"r²SCAN": 0.07, "LAK": 0.07, "HSE06": 0.07}}, {"nucleus": "¹⁷O of atom 107", "is": "a hydroxyl's O", "neighbours_(and_how_many_O_each_metal_has)": "In at 2.09 Å (6 O), In at 2.19 Å (5 O); H at 0.976 Å", "from_the_defect_Å": 0.98, "in_the_perfect_film": "Zn at 1.98 Å (4 O), In at 2.05 Å (6 O), In at 2.13 Å (5 O)", "moved_from_there_Å": 0.54, "in_the_perfect_film_in_r²SCAN": {"C_Q_MHz": 2.98, "η": 0.77}, "C_Q_MHz": {"r²SCAN": -6.48, "LAK": -6.73, "HSE06": 6.55}, "η": {"r²SCAN": 0.97, "LAK": 0.85, "HSE06": 0.98}}, {"nucleus": "⁶⁷Zn of atom 65", "is": "the most changed metal within 4 Å", "neighbours": "O at 1.95, 1.96, 1.97 and 2.00 Å; nearest metal In at 3.02 Å", "from_the_defect_Å": 2.5, "in_the_perfect_film": "O at 1.88, 1.98, 1.99 and 2.00 Å; nearest metal In at 2.92 Å", "moved_from_there_Å": 1.06, "in_the_perfect_film_in_r²SCAN": {"C_Q_MHz": -19.8, "η": 0.55}, "C_Q_MHz": {"r²SCAN": 14.6, "LAK": 15.0, "HSE06": 14.9}, "η": {"r²SCAN": 0.66, "LAK": 0.65, "HSE06": 0.68}}], "other_atoms_within_4_Å": {"columns": "the atom (and its neighbours), its distance from the defect in Å, C_Q in MHz in the perfect film in r²SCAN, the same here in r²SCAN, LAK and HSE06, and η here in r²SCAN", "rows": ["O 92 (In2Zn) 1.97 6.16 5.31 4.93 5.54 0.64", "In 6 (5 O) 2.60 -164 187 184 195 0.71", "In 8 (6 O) 2.64 231 -235 -235 -249 0.14", "O 83 (In2Ga) 2.73 5.29 5.33 4.94 5.60 0.27", "O 137 (In3Zn) 2.88 1.61 -1.55 -1.46 -1.66 0.59", "O 155 (InZn3) 3.14 -1.79 1.79 1.77 1.83 0.31", "O 102 (In4) 3.17 -1.33 -1.55 -1.50 -1.60 0.77", "In 47 (5 O) 3.25 166 155 152 165 0.31", "O 121 (In3Zn) 3.36 -2.72 -2.75 -2.68 -2.89 0.34", "Zn 69 (5 O) 3.37 8.3 6.3 6.5 6.8 0.97", "In 29 (5 O) 3.40 -216 -201 -198 -213 0.74", "O 103 (In3) 3.42 3.48 3.76 3.46 4.00 0.51", "O 105 (In3Zn2) 3.43 -1.86 -1.88 -1.80 -1.91 0.70", "O 146 (In3) 3.47 5.41 5.31 4.88 5.62 0.58", "In 26 (6 O, was 5 O) 3.54 206 225 223 234 0.90", "O 141 (In4) 3.85 -3.11 -3.08 -2.85 -3.24 0.67", "O 131 (InGaZn) 3.91 4.03 4.57 4.25 4.79 0.73", "In 22 (6 O) 3.95 131 -149 -148 -158 0.94", "In 39 (6 O) 3.96 153 178 175 188 0.66", "In 45 (6 O) 3.97 -220 236 236 247 0.92"]}, "run_times": ["r²SCAN ground state, with core levels and field gradients, in VASP, 2 runs (174 to 175 atoms): 583 to 815 s each on 16 vCPUs (AMD EPYC).", "LAK ground state, with core levels and field gradients, in VASP (175 atoms): 681 s on 16 vCPUs (Intel Xeon).", "HSE06 ground state, with core levels and field gradients, in VASP (175 atoms): 4,525 s on 16 vCPUs (AMD EPYC)."]}